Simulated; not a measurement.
{"formula": "TlBi2Cl7", "space_group": "P-1", "property": "electronic permittivity and Born charges", "method": {"name": "HSE06 perturbation theory, with the ions held, on the structure from r²SCAN+rVV10", "program": "dft", "known_error": "In our tests of HSE06 on 19 crystals without moments, the electronic permittivity was typically 2% from the measured one, and at worst 35% too low."}, "notes": ["The indices and the reflectance, at normal incidence, hold well below the gap and above the vibrations, and the polarisability is by Clausius and Mossotti's relation. A single permittivity is a mean over directions, and the single index and the reflectance follow from the mean electronic permittivity. The principal indices are listed lowest first, and the birefringence is their spread.", "Tensors have x along a and y in the plane of a and b, and a Born tensor is that of the atom at its site's listed position, with a row for each direction of the field. An element's sites are numbered in the structure's order.", "The structure's stability wasn't tested in HSE06.", "The values leave out spin–orbit coupling.", "The remaining notes are on the crystal's structure and ground state.", "Without spin–orbit coupling, the gap in r²SCAN+rVV10 of a compound of Pb, Bi or Po can be far wider than the real one, as it is in PbTe and Bi₂Te₃.", "With spin–orbit coupling a gap in r²SCAN+rVV10 is usually too narrow, so it needn't be nearer the real one than the gap without."], "caution": "Some of these results are doubtful; see the notes after them.", "values": {"electronic_permittivity": 4.12, "refractive_index": 2.03, "principal_refractive_indices": [1.976, 2.051, 2.064], "birefringence": 0.087, "reflectance_below_the_gap": 0.116, "electronic_polarisability_Å3_per_formula_unit": 34.7, "electronic_permittivity_tensor": [[3.94, 0.03, 0.09], [0.03, 4.25, 0.01], [0.09, 0.01, 4.18]], "born_charges_e": [{"site": "Tl", "mean": 1.92, "tensor": [[1.85, -0.04, 0.06], [-0.09, 2.03, -0.21], [-0.04, -0.21, 1.86]]}, {"site": "Bi1", "mean": 4.41, "tensor": [[3.89, -0.19, 0.41], [-0.24, 4.47, 0.25], [-0.28, 0.62, 4.87]]}, {"site": "Bi2", "mean": 4.77, "tensor": [[4.32, 0.44, 0.18], [0.51, 5.28, 0.02], [0.9, -0.27, 4.72]]}, {"site": "Cl1", "mean": -1.65, "tensor": [[-2.28, 0.67, 0.62], [0.72, -1.06, -0.27], [0.75, -0.37, -1.62]]}, {"site": "Cl2", "mean": -1.53, "tensor": [[-1.49, 0.11, -0.94], [-0.02, -1.06, 0.76], [-0.78, 0.76, -2.03]]}, {"site": "Cl3", "mean": -1.67, "tensor": [[-1.53, 0, 0.05], [-0.05, -1.71, -0.85], [0.02, -0.83, -1.77]]}, {"site": "Cl4", "mean": -1.67, "tensor": [[-1.77, -0.12, -1.21], [-0.03, -1.46, -0.28], [-1.44, -0.37, -1.78]]}, {"site": "Cl5", "mean": -1.61, "tensor": [[-0.89, -0.32, 0.59], [-0.13, -2.7, -0.4], [0.61, -0.25, -1.24]]}, {"site": "Cl6", "mean": -1.37, "tensor": [[-0.92, 0.03, 0.07], [0.02, -1.67, 0.64], [0.2, 0.6, -1.52]]}, {"site": "Cl7", "mean": -1.6, "tensor": [[-1.19, -0.58, 0.17], [-0.7, -2.12, 0.35], [0.06, 0.3, -1.48]]}]}, "structure": {"cell": {"a": 6.844, "b": 8.696, "c": 10.667, "alpha": 75.38, "beta": 72.25, "gamma": 73.34}, "sites": [["Tl", "2i", 0.0748, 0.165, 0.128], ["Bi", "2i", 0.318, 0.6292, 0.1637], ["Bi", "2i", 0.4215, 0.2538, 0.53], ["Cl", "2i", 0.0874, 0.2463, 0.8026], ["Cl", "2i", 0.1738, 0.3479, 0.3612], ["Cl", "2i", 0.2556, 0.4893, 0.9865], ["Cl", "2i", 0.2775, 0.8497, 0.326], ["Cl", "2i", 0.3027, 0.9467, 0.6231], ["Cl", "2i", 0.3595, 0.8708, 0.969], ["Cl", "2i", 0.3527, 0.5462, 0.6485]], "relaxed_in": "r²SCAN+rVV10", "starting_structure": "a calculated one from the Materials Project"}, "ground_state": {"method": "r²SCAN+rVV10", "program": "dft", "energy_above_hull_meV_per_atom": 0, "magnetic_order": "none"}, "notes_on_the_results": {"notes": ["Those differ slightly, which adds to the error of any difference between the runs, and can by itself fail a check.", "The field's k-mesh was a little too coarse. So HSE06's response is corrected by two thirds of the change that r²SCAN shows from that mesh to a converged one, since HSE06's electronic permittivity changed by about that share in our tests. Uncorrected, the mean electronic permittivity is 4.06."]}, "run_times": {"this_property": ["HSE06 single point (20 atoms, 6 k-points): 16 s on 16 vCPUs (Intel Xeon).", "HSE06 DFPT permittivity and Born charges with their ground state (20 atoms, 6 k-points): 27 min on 16 vCPUs (Intel Xeon).", "r²SCAN DFPT permittivity and Born charges with their ground state (20 atoms, 6 k-points): 33 s on 16 vCPUs (AMD EPYC).", "r²SCAN DFPT permittivity and Born charges with their ground state (20 atoms, 18 k-points, further k-points of its own for the field's response): 37 s on 16 vCPUs (AMD EPYC).", "Together these used 7.6 vCPU-hours."]}}